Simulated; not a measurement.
{"formula": "Sr2DyNbO6", "space_group": "P2_1/c", "property": "point defect", "of": {"defect": "O vacancy", "site": ["O", "4e", 0.1837, 0.0243, 0.2654]}, "method": {"name": "r²SCAN supercell at one k-point, searched from several starting structures in PBEsol, corrected for its size, and set against HSE06's band edges", "program": "VASP 6.6.1, with our DFT code for the band edges and the permittivity, and pydefect 0.10.1 for the correction", "known_error": "Seven anion vacancies' levels were 0.6 eV from measured ones on average; formation energies were 0.5 eV off for Schottky and Frenkel pairs, nearly all in halides, and a like calculation of neutral oxygen vacancies was 0.8 eV off."}, "notes": ["Charges from +2 to 0 were calculated, in a supercell of 80 atoms whose images lie 11.6 Å apart. There, at one mean-value k-point, away from Γ, VASP relaxed nine defect structures with PBEsol, and then, with r²SCAN, the best at each charge that the defect held. A relaxation stops, often at its first step in the second functional, once it is predicted to gain under 4 meV more in the first or 8 meV in the second, and that gain is counted. One that runs out of steps may have up to 50 meV left. The size correction (after Kumagai and Oba) uses a static permittivity of 29 to 35 by axis. Of three sites it is on the one that is lowest at a charge of +2, by 0.02 and 0.10 eV in PBEsol. Its other charges were started only there, and on another site its levels may differ.", "Aligned by the mean electrostatic potential, HSE06's valence-band top lies 0.75 eV below r²SCAN's, and its conduction-band bottom 0.32 eV above r²SCAN's, whose gap is 3.80 eV with the supercell's settings. The 4f electrons of Dy are held in the core, so any band edge, level or trapping that they would bring is left out. Unless it is said below, a deep level stays put while those edges move, so its depth changes by that edge's shift.", "In such a compound of Nb, HSE06's gap may be too wide as well as too narrow, and the levels' depths err with it. The edges' error also passes into the formation energies of charged states, and of those with a shallow or localised carrier.", "The remaining notes are on the crystal's structure and ground state.", "Dy is calculated as trivalent, with its 4f electrons held in the core, so their moment and levels are left out. Its PAW file is pslibrary's, regenerated with an added f projector that was set by agreement with VASP.", "The gap in r²SCAN is usually too narrow, but the 4f levels that are left out, above all Pr's and Tb's, can really lie inside a wide gap, and make the real one narrower still."], "caution": "Some of these results are doubtful; see the notes after them.", "values": {"host_band_gap_eV": 4.87, "stable_charges": [2, 1, 0], "further_charges_may_be_stable": true, "transition_levels": [{"charges": "+2/+1", "above_valence_band_eV": 3.54, "below_conduction_band_eV": 1.33}, {"charges": "+1/0", "above_valence_band_eV": 4.37, "below_conduction_band_eV": 0.5}], "formation_energy_with_fermi_level_at_valence_band_top_eV": {"+2": -6.02, "+1": -2.47, "0": 1.9}, "formation_energy_with_fermi_level_in_mid_gap_eV": -1.15, "growth_for_these_energies": {"favours_the_defect": "most", "chemical_potentials_from_elements_at_0_K_eV": {"O": -4.9}, "in_equilibrium_with": ["elemental Nb", "solid SrO from the Materials Project", "solid SrDy₂O₄ from the Materials Project"]}, "opposite_growth": {"chemical_potentials_from_elements_at_0_K_eV": {"O": -1.1}, "in_equilibrium_with": ["O₂ gas at 1000 K and 1 bar"], "adds_to_formation_energy_eV": 3.8}, "unpaired_electrons": {"+2": 0, "+1": 1, "0": 0}, "capture_of_a_carrier": {"charge_before": 1, "captures": "hole", "zero_phonon_line_eV": 3.54, "relaxation_energy_eV": 1.06, "mean_phonon_energy_meV": 53, "huang_rhys_factor": 20.2, "classical_barrier_to_nonradiative_capture_eV": 1.44, "emission_peak_if_radiative_eV": 2.48, "emission_width_at_300_K_eV": 0.64}}, "structure": {"cell": {"a": 5.806, "b": 5.887, "c": 10.067, "beta": 125.01}, "sites": [["Sr", "4e", 0.2583, 0.0375, 0.7496], ["Dy", "2a", 0, 0, 0], ["Nb", "2d", 0.5, 0, 0.5], ["O", "4e", 0.1837, 0.0243, 0.2654], ["O", "4e", 0.2676, 0.6968, 0.0416], ["O", "4e", 0.351, 0.2253, 0.0453]], "relaxed_in": "r²SCAN", "starting_structure": "a calculated one from the Open Quantum Materials Database"}, "ground_state": {"method": "r²SCAN", "program": "our DFT code", "energy_above_hull_meV_per_atom": 0, "magnetic_order_without_4f_moments": "none"}, "notes_on_the_results": {"notes": ["At a charge of +2, its nearest Nb (at first 2.00 Å away) moves about 0.25 Å outwards, and its nearest Dy (at first 2.24 Å away) moves about 0.2 Å outwards. At a charge of +1, with one unpaired electron and 53% of the atoms' spin on one Nb and one Dy, its nearest Nb (at first 2.00 Å away) moves about 0.1 Å outwards, and its nearest Dy (at first 2.24 Å away) moves about 0.1 Å outwards. At a charge of 0, its nearest Nb (at first 2.00 Å away) moves by under 0.05 Å on average, and its nearest Dy (at first 2.24 Å away) moves by under 0.05 Å on average.", "At a charge of +1 the defect can capture a hole from the valence-band top, which frees 3.54 eV. The atoms then move, by 3.1 amu^½ Å in mass-weighted distance, and give 1.06 eV to phonons, so the emission peaks at 2.48 eV. Of that relaxation, 0.34 eV is the correction for the cell's size, mostly for the ions' polarisation beyond it. The motion and its forces are only those within the cell. By the forces that set off that motion, the phonons' mean energy is 53 meV, and so the Huang–Rhys factor is 20. That makes the band 0.56 eV wide at half its height in the cold, and 0.64 eV at 300 K. The two states' parabolas cross 1.4 eV up, which is the classical barrier to capture without light. Any error in HSE06's gap passes into these energies. Stiff modes rule the phonons' mean energy, so the Huang–Rhys factor is a lower bound. The hole is taken from its band's edge, though by this method it first traps itself in this crystal, by 0.72 eV, which would lower the zero-phonon line by as much. In our tests in GaN, this method's emission peaks were 0.15 to 0.9 eV too low.", "No run was made at a negative charge, since the search stops where PBEsol shows no level of the defect's own for more electrons, so such a state isn't ruled out.", "O₂ is taken as no richer than at 1000 K and 1 bar, and all else is at 0 K. With the Fermi level less than 3.01 eV above the valence-band top its energy is below zero, so it would form until it had pushed the Fermi level back."]}, "run_times": {"this_property": ["Our DFT code, r²SCAN single point (20 atoms, 36 k-points): 15 s on 4 vCPUs (AMD EPYC).", "Our DFT code, HSE06 single point with band energies (20 atoms, 24 k-points, bands at 5 k-points): 1.9 min on 16 vCPUs (AMD EPYC).", "Our DFT code, r²SCAN single point with band energies (20 atoms, 64 k-points, bands at 4 k-points): 21 s on 4 vCPUs (AMD EPYC).", "Our DFT code, r²SCAN DFPT Γ-point phonons, permittivity and Born charges with their ground state (20 atoms, 36 k-points, 144-point k-mesh for the field's response in a reduced basis): 8.5 min on 16 vCPUs (AMD EPYC).", "pydefect, finite-size charge corrections, 10 runs: 2 to 3 s each on 4 vCPUs (AMD EPYC), summing to 21 s.", "Its runs, timed or not, include those on the perfect crystal, and any on an element, but not those behind its hull of competing phases."]}}